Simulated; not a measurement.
{"formula": "Cs2PaUSe6", "space_group": "Fm-3m", "property": "a calculation that gave no result", "of": {"calculation": "a fit to the energies of spin orders", "settings": {"transition": "Néel"}}, "method": {"name": "a fit to the energies of spin orders, for the crystal as relaxed in r²SCAN+rVV10", "program": "The DFT code for the ground state"}, "notes": ["The remaining notes are on the crystal's structure and ground state.", "Few compounds of Pa have been made, so a missing competing phase is likelier than usual.", "A partly filled 5f shell has several states in r²SCAN, and a calculation can end in one that is up to 0.1 eV per atom above the lowest, with another gap and another ranking of the magnetic orders.", "The ground state's moments on uranium are the spins alone, without the orbital moments that spin–orbit coupling brings. The real moments on uranium, and their order, may be quite different, or they may vanish.", "r²SCAN puts the filled 5f levels of uranium too high and the empty ones too low, so the real gap may be much wider than r²SCAN's.", "With spin–orbit coupling a gap in r²SCAN+rVV10 is usually too narrow, so it needn't be nearer the real one than the gap without.", "r²SCAN+rVV10 can choose the wrong magnetic order, or give one to a crystal that really has none."], "caution": "The crystal's structure or ground state is in some doubt; see the notes after the results.", "structure": {"cell": {"a": 10.948}, "sites": [["Cs", "8c", 0.25, 0.25, 0.25], ["Pa", "4a", 0, 0, 0], ["U", "4b", 0.5, 0.5, 0.5], ["Se", "24e", 0.2508, 0, 0]], "relaxed_in": "r²SCAN+rVV10", "starting_structure": "a calculated one from the Alexandria database"}, "ground_state": {"method": "r²SCAN+rVV10", "program": "dft", "energy_above_hull_meV_per_atom": 1, "magnetic_order": "antiferromagnetic"}, "notes_on_the_results": {"notes": ["The script that sets up and analyses its runs stopped with an error, which tells nothing about the crystal or the program.", "The remaining notes are on the crystal's structure and ground state.", "The ground state's band edges weren't searched for again with spin–orbit coupling, so its gap with that may be too wide."]}, "run_times": {"this_calculation": ["r²SCAN+rVV10 single point, 8 runs (spin-polarised): from 8 s (20 atoms, 32 k-points) to 77 s (40 atoms, 16 k-points) on 16 vCPUs, summing to 5.5 min.", "UppASD, classical Heisenberg Monte Carlo temperature scan with the model's ground state, unfinished (2 spins and 12 couplings per cell, supercells of some thousands of spins): 44 s on 16 vCPUs (AMD EPYC).", "Together these used 1.7 vCPU-hours."]}}